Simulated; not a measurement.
{"formula": "C13H11ClO3", "space_group": "P2_1", "property": "spin–orbit splittings at the band edges", "method": {"name": "r²SCAN with spin–orbit coupling", "program": "dft", "known_error": "In our tests on 11 semiconductors with no atom heavier than tellurium, r²SCAN's split-off energies were typically 5% under the measured ones (in Carrier and Wei, arXiv:cond-mat/0403409), while its gaps are usually too narrow, and its spin splittings have had only one test against measurement (Sakano et al., arXiv:1205.3005)."}, "notes": ["The bands, and so the gap, were made self-consistent with spin–orbit coupling, with no atom moved.", "Coordinates of k are in the reciprocal axes of the conventional cell.", "The remaining notes are on the crystal's structure and ground state.", "In a crystal of molecules, the gap in r²SCAN+rVV10 was typically 35 to 45% narrower than by G₀W₀ in our tests."], "structure": {"cell": {"a": 5.863, "b": 5.088, "c": 18.035, "beta": 94.36}, "sites": [["C", "2a", 0.0014, 0, 0.3207], ["C", "2a", 0.0147, 0.6554, 0.1294], ["C", "2a", 0.0588, 0.3449, 0.2323], ["C", "2a", 0.0878, 0.8566, 0.0852], ["C", "2a", 0.0909, 0.878, 0.3944], ["C", "2a", 0.1463, 0.2095, 0.2928], ["C", "2a", 0.1541, 0.5531, 0.1897], ["C", "2a", 0.2732, 0.1992, 0.4657], ["C", "2a", 0.3066, 0.9577, 0.1009], ["C", "2a", 0.3744, 0.6608, 0.2033], ["C", "2a", 0.3808, 0.2468, 0.3318], ["C", "2a", 0.4164, 0.098, 0.4048], ["C", "2a", 0.45, 0.8611, 0.1593], ["H", "2a", 0.0222, 0.4332, 0.9607], ["H", "2a", 0.0013, 0.6953, 0.4054], ["H", "2a", 0.1135, 0.7863, 0.7879], ["H", "2a", 0.1551, 0.0739, 0.8829], ["H", "2a", 0.2469, 0.4109, 0.4641], ["H", "2a", 0.3463, 0.1404, 0.5209], ["H", "2a", 0.415, 0.4542, 0.3434], ["H", "2a", 0.3809, 0.4424, 0.8285], ["H", "2a", 0.4021, 0.5834, 0.5776], ["H", "2a", 0.491, 0.593, 0.2483], ["H", "2a", 0.5094, 0.1775, 0.2953], ["O", "2a", 0.0566, 0.0679, 0.4508], ["O", "2a", 0.182, 0.4258, 0.7089], ["O", "2a", 0.3273, 0.834, 0.3958], ["Cl", "2a", 0.4047, 0.2105, 0.0473]], "relaxed_in": "r²SCAN+rVV10", "starting_structure": "a measured one from the Crystallography Open Database"}, "values": {"r²SCAN_gap_without_the_coupling_eV": 2.42, "r²SCAN_gap_with_the_coupling_eV": 2.42, "valence_top_at": "near k = (0.47, 0.01, 0.06)", "conduction_bottom_at": "zone-boundary point k = (0.5, 0.5, 0)", "valence_spin_splitting_meV": 0, "valence_spin_splitting_coefficient_α_eV_Å": "under 0.05", "conduction_spin_splitting_meV": 0}, "ground_state": {"method": "r²SCAN+rVV10", "program": "dft", "energy_above_hull_meV_per_atom": 268, "magnetic_order": "none"}, "notes_on_the_results": {"notes": ["Without the coupling, neither edge is a threefold level that lies clear of the other bands, so no split-off energy is given.", "Spins at the valence edge: the band's two branches lie within 1 meV of each other. Near the zone-boundary point k = (0.5, 0, 0) they have no splitting that is linear in k, or one with a coefficient under 0.05 eV Å.", "Spins at the conduction edge: the band's two branches lie within 1 meV of each other. At the zone-boundary point k = (0.5, 0.5, 0) the level is fourfold, or nearly, so no one linear coefficient describes it."]}, "run_times": {"this_property": ["r²SCAN single point, 2 runs (56 atoms): 13 s (18 k-points) and 20 s (84 k-points) on 16 vCPUs (AMD EPYC).", "r²SCAN single point with band energies, 3 runs (56 atoms, 18 k-points): from 18 s (bands at 23 k-points) to 25 s (bands at 54 k-points) on 16 vCPUs (AMD EPYC), summing to 63 s.", "r²SCAN+SOC single point with band energies (56 atoms, 18 k-points, with a search for the band edges over many further k-points): 2.0 min on 16 vCPUs (AMD EPYC).", "Together these used 58 vCPU-minutes."]}}